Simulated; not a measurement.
{"formula": "Fe2Ni5", "space_group": "C2/c", "property": "magnetic ground state among collinear orders", "method": {"name": "r²SCAN", "program": "dft", "known_error": "On metals of V to Ni other than oxides and halides in our tests, it told rightly whether a magnet has a net moment or is an antiferromagnet in 82 of 96, made strong magnets' net moments 14% too large on average, and gave moments to 13 of 22 that have no magnetic order. Its competing phases and elements may have used one too. Put on one zero, their energies agreed within 0.13 meV per atom in nine of ten, but about one magnetic run in fifty ended in another state."}, "notes": ["The moments are spins alone, and a site's is that within a sphere whose radius is about 0.4 of its atom's shortest bond.", "A label such as Ni1 counts that element's sites, in the structure's order.", "Moments that are too large can reverse the polarisation's sign, as they do in iron.", "r²SCAN puts the magnetic metals Cr, Fe and Co too low in energy beside many of their compounds, so one that has been made can seem unstable, most of all where that element is among its competing phases.", "In our tests r²SCAN made most magnetic metals' net moments too large, a few by over half. A weak moment can be several times too large, and even a large one may not be real."], "caution": "Some of these results are doubtful; see the notes after them.", "values": {"magnetic_order": "ferromagnetic", "kind_of_order_is_decided_in_this_method": true, "net_moment_μB_per_formula_unit": 9.59, "magnetisation_T": 1.46, "site_moments_μB": {"Fe": 3.08, "Ni1": 0.81, "Ni2": 0.81, "Ni3": 0.78}, "spin_polarisation_at_fermi_level_percent": -67, "list_of_orders": [{"order": "parallel spins", "energy_meV_per_magnetic_atom": 0}, {"order": "spins opposed in none of the Fe–Fe pairs at 2.58 Å, none at 2.59 Å, none at 3.50 Å and all at 4.22 Å", "energy_meV_per_magnetic_atom": 47}, {"order": "spins opposed in half of the Fe–Fe pairs at 2.58 Å, none at 2.59 Å, none at 3.50 Å and half at 4.22 Å", "energy_meV_per_magnetic_atom": 62}, {"order": "spins opposed in all of the Fe–Fe pairs at 2.58 Å, all at 2.59 Å, all at 3.50 Å and none at 4.22 Å", "energy_meV_per_magnetic_atom": 75}]}, "structure": {"cell": {"a": 11.104, "b": 4.288, "c": 6.444, "beta": 93.59}, "sites": [["Fe", "8f", 0.0763, 0.1754, 0.1067], ["Ni", "4e", 0, 0.6737, 0.25], ["Ni", "8f", 0.1418, 0.3278, 0.4652], ["Ni", "8f", 0.2137, 0.1703, 0.8203]], "relaxed_in": "r²SCAN", "starting_structure": "a calculated one from the Alexandria database"}, "ground_state": {"method": "r²SCAN", "program": "dft", "energy_above_hull_meV_per_atom": 74}, "notes_on_the_results": {"notes": ["By their coarse meshes of k-points, the list's energies can be several meV off.", "The polarisation is averaged over about 0.1 eV, and is negative since it favours the minority spin.", "This is the lowest state found from 16 collinear starts. The list's distances and energies, per Fe or Ni atom, are from rougher runs with fewer k-points, on the structure relaxed from parallel spins. With the two compared states relaxed and with the full k-points, the best other state lies 46 meV per Fe or Ni atom higher. The list leaves out further states, from +85 up."]}}